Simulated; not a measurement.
{"formula": "Sr2TeF2", "space_group": "I4/mmm", "property": "point defect", "of": {"defect": "Eu on Sr's site"}, "method": {"name": "HSE06 supercell at one k-point, with the atoms held where r²SCAN left them after a search in PBEsol, and corrected for its size", "program": "VASP 6.6.1, with our DFT code for the band gap and the permittivities, and pydefect 0.10.1 for the correction", "known_error": "Levels of a 4f shell weren't checked against measurement, but in r²SCAN Eu's lay 1.1 and 2.9 eV nearer the valence band, in two crystals, than an empirical model of spectra puts them."}, "notes": ["Charges from +1 to −1 were calculated, in a supercell of 60 atoms whose images lie 11.8 Å apart. There, at one mean-value k-point, away from Γ, VASP relaxed seven defect structures with PBEsol, and then, with r²SCAN, the best at each charge that the defect held. A relaxation stops, often at its first step in the second functional, once it is predicted to gain under 4 meV more in the first or 8 meV in the second, and that gain is counted. One that runs out of steps may have up to 50 meV left. The size correction (after Kumagai and Oba) uses a static permittivity of 10.7 to 11.8 by axis.", "Each charge's spin was set by Hund's rule.", "The remaining notes are on the crystal's structure and ground state.", "The gap in r²SCAN is typically 20 to 30% too narrow, by our tests."], "caution": "Some of these results are doubtful; see the notes after them.", "structure": {"cell": {"a": 4.161, "c": 13.18}, "sites": [["Sr", "4e", 0, 0, 0.3534], ["Te", "2a", 0, 0, 0], ["F", "4d", 0, 0.5, 0.25]], "relaxed_in": "r²SCAN", "starting_structure": "a calculated one, made by putting other elements into a structure from the Materials Project or the Crystallography Open Database and relaxing it with the learned potential PET-OMat"}, "values": {"stable_charges": null, "transition_levels": null}, "ground_state": {"method": "r²SCAN", "program": "our DFT code", "energy_above_hull_meV_per_atom": 16, "magnetic_order": "none"}, "notes_on_the_results": {"notes": ["VASP then ran HSE06 on three of the defect's structures and on the perfect cell, with the atoms held. Those are the states that were stable in r²SCAN or might become so, with any other spin that lay lowest in PBEsol but that neither of the two could hold, and the hybrid hasn't tested any other charge. The valence-band top is the perfect cell's highest level, moved by r²SCAN's step from its k-point to the true top, and the gap of 3.1 eV is HSE06's by our DFT code. These values leave out spin–orbit coupling, which narrows the ground state's gap by 0.04 eV.", "Its levels in HSE06 aren't settled, since not every run finished soundly.", "Counting from the valence-band top, the study from r²SCAN's energies, in the same gap, has (+1/0) at 0.51 eV.", "These further numbers aren't settled. By HSE06's own states, at 0 and −1, the charge is 0 throughout the gap."]}, "run_times": {"this_property": ["Our DFT code, r²SCAN single point (5 atoms, 72 k-points): 5 s on 4 vCPUs (Intel Xeon).", "Our DFT code, HSE06 single point (5 atoms, 72 k-points): 7 s on 16 vCPUs (AMD EPYC).", "Our DFT code, r²SCAN single point with band energies (5 atoms, 147 k-points, bands at 4 k-points): 6 s on 4 vCPUs (Intel Xeon).", "Our DFT code, r²SCAN DFPT Γ-point phonons, permittivity and Born charges with their ground state (5 atoms, 72 k-points, 243-point k-mesh for the density and further k-points of its own for the field's response): 68 s on 4 vCPUs (Intel Xeon).", "pydefect, finite-size charge corrections, 8 runs: 2 to 4 s each on 4 vCPUs, summing to 20 s.", "Its runs, timed or not, include those on the perfect crystal, and the semilocal search for the defect's structures."]}}